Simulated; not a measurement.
{"formula": "Sr2CuInO3S", "space_group": "P4/nmm", "property": "vacancy", "of": {"defect": "In vacancy", "charge": 0}, "method": {"name": "r²SCAN supercell, relaxed in a fixed cell", "program": "dft", "known_error": "In 25 pure metals the vacancy's energy was 0.3 eV from the measured one on average and up to 1.1 eV off, and five vacancies other than O's in compounds with a gap were 0.2 to 1.1 eV too low; no alloy or metallic compound was checked, and of magnetic compounds only two oxides, whose O vacancies were 0.3 and 0.9 eV too high."}, "notes": ["Only the neutral defect was calculated, though in a crystal with a gap a charged one may cost less.", "The remaining notes are on the crystal's structure and ground state.", "r²SCAN puts Cu's and Ag's filled d levels too high, so such a compound's gap is typically 0.8 to 1.5 eV too narrow, and can close."], "caution": "Some of these results are doubtful; see the notes after them.", "values": {"formation_energy_with_its_atom_put_in_its_element_eV": null, "element_as": null, "change_of_net_moment_muB": null}, "structure": {"origin_choice": 2, "cell": {"a": 4.09, "c": 15.518}, "sites": [["Sr", "2c", 0.25, 0.25, 0.1767], ["Sr", "2c", 0.25, 0.25, 0.4132], ["Cu", "2a", 0.75, 0.25, 0], ["In", "2c", 0.25, 0.25, 0.6998], ["O", "2c", 0.25, 0.25, 0.5651], ["O", "4f", 0.75, 0.25, 0.276], ["S", "2c", 0.25, 0.25, 0.9158]], "relaxed_in": "r²SCAN", "starting_structure": "a calculated one from the Materials Cloud three-dimensional crystals database, as copied in the data set Massive Atomic Diversity"}, "ground_state": {"method": "r²SCAN", "program": "dft", "energy_above_hull_meV_per_atom": 68, "magnetic_order": "none"}, "notes_on_the_results": {"notes": ["Another defect let the crystal relax to a form that is 3 meV per atom lower, so the crystal is unstable at 0 K, and these numbers are for the undistorted form.", "Its energy isn't settled. The electrons or holes that it frees crowd the bands of so small a supercell, which can make its energy far too high. In a supercell of 128 atoms that repeats every 11.6 Å, the calculation gave 3.09 eV for the vacancy, against tetragonal In (space group I4/mmm). That is after 1.93 eV was taken off, by an estimate, for electrons or holes that crowd the bands. A lone vacancy's energy in this crystal may be very different, so nothing here counts as a value. A learned potential (PET-OMat) finds the crystal itself ready to distort, which may be its own error, so DFT started from the undistorted crystal. There was no general search for other minima, and one may be lower. Four further starting structures for DFT had a new bond between two of the vacancy's anions, or one anion moved into the empty site. Those gave no clearly lower form."]}, "run_times": {"this_property": ["The learned potential PET-OMat, relaxations of a supercell with a vacancy (127 atoms, 1 defect position): 72 s on 16 vCPUs (AMD EPYC).", "r²SCAN relaxation in a fixed cell, 7 runs (4 k-points): from 49 s (127 atoms, 8 steps) to 4.0 min (127 atoms, 12 steps) on 16 vCPUs, summing to 14 min.", "r²SCAN single point, 11 runs (127 atoms): from 41 s to 2.9 min (both of those: 4 k-points, spin-polarised) on 16 vCPUs, summing to 16 min.", "r²SCAN single point, 2 runs (16 atoms): 9 s (32 k-points) and 17 s (64 k-points) on 4 vCPUs (Intel Xeon).", "Together these used 8.5 vCPU-hours.", "Its runs, timed or not, include those on the perfect crystal, but not any shared ones behind its element's energy."]}}